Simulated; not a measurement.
{"formula": "Mg8Ir2In", "space_group": "C2/m", "property": "electric field gradients and quadrupole couplings", "method": {"name": "r²SCAN", "program": "dft", "known_error": "These runs use's own PAW data, which differ from the ground state's."}, "notes": ["The gradients are for atoms at rest. Vzz is the tensor's principal value of largest size. A coupling is the size of eQVzz/h, for the isotope's tabulated quadrupole moment Q (Stone, IAEA, INDC(NDS)-0833, 2021). A site's number counts its element's sites in the structure's order.", "Spin–orbit coupling is left out, which can move the gradients at and beside Ir and In. In our tests it moved some heavy elements' by next to nothing, and Bi's in Bi₂Se₃ by over half."], "caution": "Some of these results are doubtful; see the notes after them.", "structure": {"cell": {"a": 8.105, "b": 11.829, "c": 4.908, "beta": 101.54}, "sites": [["Mg", "4g", 0, 0.256, 0], ["Mg", "4i", 0.3785, 0, 0.195], ["Mg", "8j", 0.1895, 0.1368, 0.5703], ["Ir", "4h", 0, 0.3237, 0.5], ["In", "2a", 0, 0, 0]], "relaxed_in": "r²SCAN", "starting_structure": "a calculated one from the Alexandria database"}, "values": {"sites": {"Mg1": {"Vzz_1e21_V_per_m2": -3.46, "asymmetry": 0.6, "isotope": "25Mg", "quadrupole_coupling_size_MHz": 16.6, "highest_NQR_line_MHz": 4.7}, "Mg2": {"Vzz_1e21_V_per_m2": 1.37, "asymmetry": 0.93, "isotope": "25Mg", "quadrupole_coupling_size_MHz": 6.61, "highest_NQR_line_MHz": 1.77}, "Mg3": {"Vzz_1e21_V_per_m2": -1.86, "asymmetry": 0.81, "isotope": "25Mg", "quadrupole_coupling_size_MHz": 8.93, "highest_NQR_line_MHz": 2.44}, "Ir": {"Vzz_1e21_V_per_m2": -4.09, "asymmetry": 0.72, "Vzz_axis": "along c", "isotope": "191Ir", "quadrupole_coupling_size_MHz": 80.8, "highest_NQR_line_MHz": 43.7}, "In": {"Vzz_1e21_V_per_m2": -4.19, "asymmetry": 0.5, "isotope": "115In", "quadrupole_coupling_size_MHz": 78.3, "highest_NQR_line_MHz": 12.8}}}, "ground_state": {"method": "r²SCAN", "program": "dft", "energy_above_hull_meV_per_atom": 85, "magnetic_order": "none"}, "notes_on_the_results": {"notes": ["At Ir, a coarser mesh of k-points changes the gradient by 9%.", "By Löwdin's projections in the DFT code, Ir's d orbitals hold 8.96 electrons, and dxy + dx²−y² − (dxz + dyz)/2 − dz² is −0.02, with z along the axis of Vzz. These counts move charge from anions to cations, so they compare only between sites with like neighbours, and to about 0.03 electron. A positive imbalance makes Vzz more positive, but uneven p orbitals, which aren't counted, often outweigh it.", "The gradient at Ir is less sure than the known error says.", "At Mg1, Mg2, Mg3 and In, a coarser mesh of k-points may change the gradient by up to a quarter, or by 0.04 × 10²¹ V/m² where it is small.", "Where the asymmetry is near 1, Vzz's sign and axis say little."]}, "run_times": {"this_property": ["r²SCAN single point with electric field gradients (11 atoms, 896 k-points): 89 s on 4 vCPUs (Intel Xeon).", "r²SCAN single point with electric field gradients on a coarser k-mesh as a check (11 atoms, 441 k-points): 79 s on 4 vCPUs (Intel Xeon).", "r²SCAN single point (11 atoms, 441 k-points): 24 s on 16 vCPUs (Intel Xeon).", "Together these used 18 vCPU-minutes."]}}